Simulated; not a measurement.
{"formula": "C5H5NO3SZn", "space_group": "P2_1/c", "property": "band gap under pressure", "method": {"name": "r²SCAN+rVV10, from cells of slightly less and more volume with the shape and atoms relaxed, at 0 K", "program": "dft", "known_error": "In our tests of r²SCAN on nine mostly stiff crystals without moments, the gap's dE/d ln V was on average 1.0 eV from the measured one and its dE/dP 7 meV per GPa, though a soft crystal's error per GPa can be many times that."}, "notes": ["Its molecules, chains or layers are only weakly bound to one another, so the modulus, and any slope per GPa, is rough.", "The remaining notes are on the crystal's structure and ground state.", "The gap in r²SCAN+rVV10 is typically 20 to 30% too narrow, by our tests."], "caution": "Some of these results are doubtful; see the notes after them.", "values": {"gap_slope_with_pressure_meV_per_GPa": -50.9, "gap_slope_with_log_volume_eV": 0.64, "least_direct_gap_slope_with_log_volume_eV": 1.1, "hydrostatic_bulk_modulus_GPa": 12.6}, "structure": {"cell": {"a": 5.027, "b": 7.706, "c": 17.409, "beta": 96.29}, "sites": [["N", "4e", 0.2258, 0.0898, 0.3026], ["H", "4e", 0.1167, 0.0566, 0.7192], ["H", "4e", 0.1197, 0.0459, 0.863], ["H", "4e", 0.2496, 0.1158, 0.0821], ["H", "4e", 0.4008, 0.7566, 0.3279], ["H", "4e", 0.4284, 0.7351, 0.185], ["Zn", "4e", 0.2095, 0.0791, 0.4191], ["C", "4e", 0.0388, 0.4834, 0.6744], ["C", "4e", 0.038, 0.4889, 0.7539], ["C", "4e", 0.2426, 0.1069, 0.144], ["C", "4e", 0.4234, 0.1756, 0.2732], ["C", "4e", 0.4382, 0.1866, 0.1945], ["O", "4e", 0.1698, 0.6222, 0.07], ["O", "4e", 0.2529, 0.6673, 0.9367], ["O", "4e", 0.43, 0.2729, 0.4572], ["S", "4e", 0.2697, 0.7593, 0.015]], "relaxed_in": "r²SCAN+rVV10", "starting_structure": "a measured one from the Crystallography Open Database"}, "ground_state": {"method": "r²SCAN+rVV10", "program": "dft", "energy_above_hull_meV_per_atom": 263, "band_gap_eV": 2.97, "magnetic_order": "none"}, "notes_on_the_results": {"notes": ["With 2% less and more volume (steps of 0.02 in ln V), and the shape and atoms relaxed, the pressure changes by +0.28 and −0.22 GPa, which is a bulk modulus of 12.6 GPa. Each 1% of volume changes a by −0.10%, b by 1.14% and c by −0.04%, and the angles too.", "The r²SCAN+rVV10 gap changes by −14 meV when squeezed and by +12 meV when stretched, so dE/d ln V is 0.64 eV and dE/dP is −50.9 meV per GPa.", "The least direct gap changes by −25 meV when squeezed and by +19 meV when stretched, so its dE/d ln V is 1.10 eV and its dE/dP is −87.2 meV per GPa.", "A slope of under 1 eV in the volume is within the method's error, so even its sign is unsure.", "The remaining notes are on the crystal's structure and ground state.", "Its volume ends 9% smaller and its cell's b ends 12% shorter than in the measured structure from which it began. The calculation leaves out thermal and zero-point expansion."]}, "run_times": {"this_property": ["r²SCAN+rVV10 relaxation in a fixed cell, 9 runs (64 atoms, 75 k-points): from 23 s (1 step) to 2.6 min (10 steps) on 16 vCPUs, summing to 11 min.", "r²SCAN+rVV10 single point with band energies, 3 runs (64 atoms, 16 k-points, bands at 37 k-points): 19 to 22 s each on 16 vCPUs (AMD EPYC), summing to 62 s.", "Together these used 3.2 vCPU-hours."]}}